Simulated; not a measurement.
{"formula": "CdGaAsS", "space_group": "R3m", "property": "refractive index and optical absorption", "method": {"name": "r²SCAN by independent particles, moved to HSE06's gap, without excitons, local fields, phonons or spin–orbit coupling", "program": "dft", "known_error": "In our tests on 54 crystals with direct gaps over 1.2 eV, it missed the refractive index measured below the gap by 3% on average, while Abbe numbers were about a quarter too high, and absorption near the edge was often only half the measured."}, "notes": ["The onsets share the error of HSE06's gap. In our tests on 150 semiconductors to which it gave 1 to 4 eV, HSE06 missed the measured gap by 0.3 eV on average, and was up to about 1 eV too narrow in ionic ones."], "caution": "Some of these results are doubtful; see the notes after them.", "values": {"refractive_index_at_long_wavelengths": 2.81, "electronic_permittivity": 7.9, "refractive_index_at_589_nm": 3.15, "refractive_index_at_589_nm_by_polarisation": {"across c": 3.2, "along c": 3.06}, "birefringence_at_long_wavelengths": 0.12, "birefringence_at_589_nm": 0.138, "abbe_number": null, "onset_of_direct_absorption_at_1_per_μm_eV": 1.45, "onset_above_band_gap_eV": 0.05, "onset_of_direct_absorption_at_10_per_μm_eV": 2.4, "direct_absorption_at_589_nm_per_μm": 5.3, "efficiency_of_an_ideal_solar_cell_0.5_μm_thick_by_direct_absorption_percent": 30.3}, "structure": {"cell": {"a": 4.05, "c": 20.21}, "sites": [["Cd", "3a", 0, 0, 0], ["Ga", "3a", 0, 0, 0.4997], ["As", "3a", 0, 0, 0.8709], ["S", "3a", 0, 0, 0.3843]], "relaxed_in": "r²SCAN", "starting_structure": "a calculated one, made by putting other elements into a structure from the Materials Project or the Crystallography Open Database and relaxing it with the learned potential PET-OMat"}, "ground_state": {"method": "r²SCAN", "program": "dft", "energy_above_hull_meV_per_atom": 12, "magnetic_order": "none"}, "notes_on_the_results": {"notes": ["Every transition is moved up by 0.40 eV, which makes the least direct gap 1.40 eV, as in HSE06. That is also its band gap.", "The transition across r²SCAN's least direct gap, at Γ, is allowed: its Kane energy 2|p|²/m is 9.9 eV, as a mean over polarisations (15 across c and 0.00 along c). That is summed over the 2 transitions within about 0.03 eV of the lowest.", "Some polarisation reaches 1 per μm at 1.42 eV, and at 1.86 eV all of them do, a spread of 0.43 eV. By axis, it is first reached at 1.42 eV across c and 1.86 eV along c.", "Up to 8 eV, the mean ε₂, smoothed, has a peak of 11 at 5.3 eV.", "Light of 589 nm lies above the direct gap, so the index there is the real part of a complex one, which we haven't tested and which can change fast with the wavelength. The mean index rises by 0.0468 from 656 to 486 nm, for an Abbe number of 46.1, which doesn't count, since the crystal absorbs at or near those wavelengths.", "Sunlight (AM1.5G) offers 33.1 mA/cm² above the band gap of 1.40 eV, of which a film 500 nm thick on a mirror, with no reflection at its front, absorbs 30.0. With only the radiative loss of a perfect absorber with that gap, a film's efficiency would be 30.3%.", "Spin–orbit coupling, which is left out, narrows the band gap by 0.09 eV, and may move the onsets by as much.", "The remaining notes are on the crystal's structure and ground state.", "At its size, the gap in r²SCAN is typically 20 to 40% too narrow, by our tests, and can be under half the real one."]}, "run_times": {"this_property": ["HSE06 single point (4 atoms, 196 k-points): 13 s on 16 vCPUs (AMD EPYC).", "r²SCAN single point with independent-particle optics, 2 runs (4 atoms, 196 k-points): 6 s (1 k-point for the optics, 7 empty bands) and 55 s (19 empty bands) on 4 vCPUs (AMD EPYC).", "Together these used 7.5 vCPU-minutes."]}}